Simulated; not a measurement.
{"formula": "ZrNbFe", "space_group": "Amm2", "property": "plasma frequency and Fermi velocity", "method": {"name": "r²SCAN", "program": "The DFT code and BoltzTraP2 26.3.1", "known_error": "In our tests on 28 metals, its plasma frequencies missed the measured ones by 13% in the median and were mostly too high, most of all in the magnets Fe and FeSn, at 1.7 and 2.6 times the measured."}, "notes": ["BoltzTraP2 interpolated the bands from 988 irreducible k-points. The sums over the Fermi surface are at 300 K, without spin–orbit coupling. The plasma frequency is Drude's, unscreened. All electrons are taken to have one mean free path λ, which isn't calculated. Correlations that make electrons heavier are left out.", "These are the figures of the magnetic order that is given, and can change much with that order.", "The remaining notes are on the crystal's structure and ground state.", "r²SCAN puts the magnetic metals Cr, Fe and Co too low in energy beside many of their compounds, so one that has been made can seem unstable, most of all where that element is among its competing phases.", "r²SCAN can give a metal moments that are too large, or that the real one lacks, and can choose the wrong order."], "caution": "The crystal's structure or ground state is in some doubt; see the notes after the results.", "values": {"plasma_frequency_eV": 1.62, "rms_fermi_velocity_1e5_m_per_s": 1.46, "resistivity_times_mean_free_path_1e-16_ohm_m2": 29.8, "lowest_plasma_frequency_eV": 0.88, "highest_plasma_frequency_eV": 1.91, "resistivity_times_mean_free_path_along_best_axis_1e-16_ohm_m2": 21.6, "resistivity_times_mean_free_path_along_worst_axis_1e-16_ohm_m2": 84.8}, "structure": {"cell": {"a": 8.633, "b": 5.361, "c": 9.103}, "sites": [["Zr", "4c", 0.1977, 0, 0], ["Zr", "4c", 0.3231, 0, 0.3321], ["Nb", "4c", 0.2608, 0, 0.6606], ["Nb", "4d", 0, 0.2411, 0.2592], ["Fe", "2a", 0, 0, 0.5054], ["Fe", "2b", 0.5, 0, 0.8408], ["Fe", "4e", 0.5, 0.2383, 0.0801]], "relaxed_in": "r²SCAN", "starting_structure": "a guess, made by putting other elements into another crystal's structure, and relaxing or resizing it with learned potentials"}, "ground_state": {"method": "r²SCAN", "program": "dft", "energy_above_hull_meV_per_atom": 89, "magnetic_order": "antiferromagnetic", "kind_of_order_is_decided_in_this_method": false}, "notes_on_the_results": {"notes": ["The plasma frequency is 1.91 eV along c, 1.84 along b and 0.88 along a, with a root mean square of 1.62. On their own k-mesh, these sums have 0.82 states per eV and atom at the Fermi level.", "The resistivity times λ is 21.6 × 10⁻¹⁶ Ω m² along c, 23.4 along b and 84.8 along a, with a harmonic mean of 29.8.", "The remaining notes are on the crystal's structure and ground state.", "The magnetic order is undecided, since the lowest states are too close to rank with confidence.", "In its magnetic order, a distortion shifts atoms by up to 0.01 Å, which is averaged out in the structure that is given."]}, "run_times": {"this_property": ["r²SCAN single point with band energies, 14 runs (24 atoms, 240 k-points, spin-polarised): from 2.2 min (bands at 61 k-points) to 4.9 min (bands at 195 k-points) on 16 vCPUs (AMD EPYC), summing to 55 min.", "BoltzTraP2, band interpolation and Boltzmann transport, 4 runs (24 atoms, 34 bands): from 5 s (61 irreducible k-points) to 12 s (988 irreducible k-points) on 4 vCPUs (AMD EPYC), summing to 29 s.", "Together these used 15 vCPU-hours."]}}